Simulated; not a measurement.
{"formula": "CaMg4Ag5", "space_group": "P4/mmm", "property": "orbital make-up of the electronic states", "method": {"name": "r²SCAN, with Löwdin's projections of the states", "program": "our DFT code", "known_error": "In our tests on 61 crystals, our DFT code and VASP agreed within 0.05 eV on a centre and 1 point on a share nine times in ten, but another choice of orbitals often changes a share by 10 to 60% of itself, and typically moves a centre by 0.1 eV, or by 0.3 for an early metal's d and 0.7 for a metal's p."}, "notes": ["Our DFT code projects the states on free atoms' orbitals, made orthogonal by Löwdin's method, and our own script averages over energy, so counts and shares are approximate.", "A shell's centre is the mean energy of the middle 80% of its filled states, over all its element's atoms, and its marks are the means around their 10% and 90% points. Its count includes its share of the bonds, so a formally empty shell has one too.", "Energies are from the Fermi level, and states are counted down to −12 eV. A shell may have gaps between its marks, so its centre is a mean and needn't be a level. Weight in a distant band can pull a mark far out, and the centre too.", "Densities of states are of both spins, and are converged to about 5%, except beside narrow peaks and in dips. Those at the Fermi level are averaged over about 0.1 eV, so beside a steep edge they take in its tail.", "The empty d shell of Ca is projected on for the shares, and not for the counts.", "The d shell of Ca is wide enough to take in part of the neighbours' states, so its weight at the Fermi level can be too high."], "caution": "Some of these results are doubtful; see the notes after them.", "structure": {"cell": {"a": 3.383, "c": 16.917}, "sites": [["Ca", "1a", 0, 0, 0], ["Mg", "2g", 0, 0, 0.2144], ["Mg", "2g", 0, 0, 0.4055], ["Ag", "1d", 0.5, 0.5, 0.5], ["Ag", "2h", 0.5, 0.5, 0.1243], ["Ag", "2h", 0.5, 0.5, 0.3106]], "relaxed_in": "r²SCAN", "starting_structure": "a calculated one from the Alexandria database"}, "values": {"filled_shells": {"Ag 4d": {"electrons_per_atom": 9.9, "centre_eV": -5.27, "lower_mark_eV": -5.9, "upper_mark_eV": -4.6}}, "states_at_the_fermi_level_per_eV_per_atom": 0.35, "mean_states_per_eV_per_atom_in_ranges_from_the_fermi_level": {"−1.5 to 0 eV": 0.32, "−0.3 to 0 eV": 0.35, "0 to 0.3 eV": 0.37, "0 to 1.5 eV": 0.32}, "shares_at_the_fermi_level_percent": {"Ca 3d": 18, "Ag 4d": 4, "the rest": 78}, "states_at_the_fermi_level_per_eV_per_atom_of_its_element": {"Ca 3d": 0.63, "Ag 4d": 0.029}}, "ground_state": {"method": "r²SCAN", "program": "our DFT code", "energy_above_hull_meV_per_atom": 24, "magnetic_order": "none"}, "notes_on_the_results": {"notes": ["Within 1.5 eV of the Fermi level the density of states, per eV and atom and averaged over about 0.1 eV, is highest (0.37) at −0.30 eV. Within 1.5 eV of the Fermi level it is lowest (0.26) at the lower end of that range.", "The rest of the states lies in shells that aren't named, such as most elements' outer s, or in no orbital, as between the atoms. At the Fermi level it is so large that the named shells are a poor description. Most metals' empty p shells aren't projected on, so their neighbours' counts and shares take in part of that weight."]}, "run_times": {"this_property": ["Our DFT code, r²SCAN single point with density of states, 2 runs (10 atoms, 363 k-points, 1,444-point k-mesh for the density of states): 16 to 19 s each on 16 vCPUs (AMD EPYC).", "Of these, the runs added for the analysis of the shells (methods run: r²SCAN) used 4.3 vCPU-minutes.", "Of these, the runs added for the analysis of the Fermi level (methods run: r²SCAN) used 5.1 vCPU-minutes.", "A calculation may also rest on runs that weren't added for it."]}}